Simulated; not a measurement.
{"material": "amorphous SiO₂/largely crystalline HfO₂ with an oxide layer of 75% Tb and 25% P", "family": "dipole layers between amorphous silica and largely crystalline hafnia", "design": {"dopant": "Tb", "codopant": "P", "share": 25}, "added_cations_1e14_per_cm2": {"P": 1.81, "Tb": 5.44}, "method": "Learned potentials made this structure. NEP89 quenched the two films, and PET-MAD relaxed them, and then, with every mass set to 25 u, melted the middle of the stack at 5000 K, held it at 3200 K for 4.5 ps, cooled it to 1400 K in 9 ps and then to 100 K, and relaxed it. r²SCAN in our DFT code at 500 eV (PAW, Γ point, dipole correction) then relaxed it for up to 12 steps, towards 0.12 eV/Å. Atoms tagged 0 stayed where the potentials put them, and those tagged 2 moved as one body. The undoped stacks' and crystalline oxides' values were calculated beforehand in our DFT code, with the same PAW files. A threshold shift is the vacuum step of a blank, which is the same stack with a layer of HfO₂, less this stack's. The learned potential is poor for open 4f shells, so it melted Y in place of Tb, and only the DFT relaxation tells the two apart. There Tb is trivalent, with its 4f electrons held in the core, so their levels are left out of the gap. In trials with P alone, no chain of bonds joined the silica to the hafnia in 3 of 16 cells. The shift of such a cell is that of two separate faces with the oxide between them, and not of a bonded gate stack.", "check_against_measurements": "This method missed its check: for six elements, differences between mean shifts were 0.32 V off, where 0.25 was allowed and predicting no change gives 0.44. That supports a large change's direction, and not its size. The other quantities are unchecked. No measured shift was compared for P. No measured shift was compared for Tb.", "limits": "There is no silicon channel, gate metal or fixed charge, and the layer was put at the interface by hand. The potentials have no explicit long-range electrostatics. PET-MAD's energies favour large dipoles more than r²SCAN's do, so it probably exaggerates differences between layers. The slab's free faces can set its gap. The melt's height is fixed by an assumed volume for each oxide, which the added thickness mostly repeats.", "note": "This is one small glass. Its step scatters from glass to glass by 0.6 to 1.2 V, depending on the layer, so only the mean of many is a prediction. A state's shares are as our DFT code divides it among the atoms, and another division would give other shares.", "caution": "Some of these results are doubtful; see the notes after them.", "zero_of_the_shifts": "The blank only adds HfO₂ to HfO₂, which should shift nothing, yet its vacuum step lies 0.26 ± 0.05 V from that of the stack with no layer, for an unknown cause. So the zero of these shifts is unsure by about that much, and those from the blank were mostly more negative than the measured ones.", "threshold_shift_of_all_cells_V": {"mean": -0.314, "standard_error": 0.079, "cells": 126, "mean_from_the_stack_with_no_layer": -0.048}, "r2SCAN": {"vacuum_step_hafnia_less_silica_eV": 0.098, "slab_gap_eV": 3.97, "highest_filled_state_shares": {"Si": 0.0, "O": 0.95, "Hf": 0.03, "Tb": 0.02, "P": 0.0}, "lowest_empty_state_shares": {"Si": 0.28, "O": 0.71, "Hf": 0.01, "Tb": 0.01, "P": 0.0}, "threshold_shift_V": -1.699, "largest_force_left_eV_per_angstrom": 0.12, "dopants": {"P": {"effective_coordination_number": 3.93, "oxygen_bond_angstrom": 1.54, "share_of_its_oxygens_on_Si": 0.0, "share_of_its_oxygens_on_Hf": 0.5}, "Tb": {"effective_coordination_number": 5.62, "oxygen_bond_angstrom": 2.296, "share_of_its_oxygens_on_Si": 0.19, "share_of_its_oxygens_on_Hf": 0.69}}, "Si_O_Si_bridges": 44, "oxygens_on_one_Si": 7, "O_O_bonds": 0}, "structure_from_the_learned_potentials": {"cell_angstrom": [10.5, 10.5, 29.0], "elements": "Si Si Si Si O Si O O O O O O O O Si O Si O O O O Si Si O Si O Si Si O Si O Si O O Si O O Si Si O Si O O O Si O Si O O O O O O O O Si O O O Si O O O O O O Si O O O Si O O O O Hf Hf Hf O O Hf O Hf O Hf O O Hf O O Hf Hf O O Hf Hf O O Hf Hf O O O O Hf O O Hf O Hf O O Hf O O O O O O O Hf O O O O Hf Hf O O O O O Hf Hf O O O O O O O O Hf Hf O Tb Tb O Tb O O O O O Tb O Tb O O O O O O P Tb P", "tags": "1011010101001010100110011001000000101001000111001101111100101101010111101222222221111221111221211111112211122121212122121112112122111222121222221111111111111111111111", "positions_angstrom": [[4.91, 10.015, 11.539], [0.029, 0.477, 6.055], [3.747, 2.097, 11.447], [1.346, 1.232, 9.714], [0.359, 4.674, 5.416], [9.211, 2.552, 10.906], [9.82, 3.483, 7.438], [8.25, 1.352, 11.418], [0.684, 6.24, 7.625], [6.233, 10.204, 10.623], [0.181, 1.954, 5.403], [3.672, 9.9, 7.707], [10.303, 7.83, 9.523], [10.15, 7.222, 5.427], [4.534, 3.99, 9.348], [7.643, 7.976, 5.504], [10.281, 6.251, 9.01], [6.54, 6.491, 7.303], [8.519, 3.264, 5.135], [3.774, 9.692, 10.402], [1.392, 8.001, 11.534], [5.299, 6.483, 8.314], [2.772, 0.63, 7.106], [3.321, 3.291, 12.431], [7.775, 10.344, 11.116], [7.267, 3.893, 7.357], [9.726, 9.904, 8.576], [3.476, 4.836, 11.934], [4.418, 3.445, 7.806], [9.18, 8.419, 5.931], [9.658, 9.838, 5.255], [4.358, 3.107, 6.236], [4.987, 6.878, 5.224], [2.139, 1.494, 8.334], [0.838, 6.414, 11.905], [1.559, 10.446, 6.263], [4.9, 8.997, 12.775], [0.732, 6.16, 5.995], [6.57, 6.749, 5.714], [5.099, 7.941, 8.986], [3.713, 6.039, 5.887], [9.44, 8.628, 7.55], [3.912, 6.239, 7.491], [4.724, 2.632, 10.233], [3.813, 8.912, 8.987], [4.878, 5.346, 12.595], [8.556, 4.02, 8.312], [9.779, 0.637, 7.499], [4.538, 0.947, 12.215], [10.315, 6.516, 13.09], [2.232, 6.563, 5.494], [10.474, 1.95, 10.006], [5.607, 5.225, 9.292], [7.793, 9.534, 12.5], [8.361, 3.292, 9.72], [1.208, 8.452, 10.015], [7.074, 5.351, 5.064], [8.817, 5.601, 8.635], [9.688, 3.36, 12.167], [9.993, 3.36, 5.826], [0.431, 5.692, 10.427], [2.356, 1.423, 10.914], [3.708, 4.437, 5.539], [0.767, 10.063, 9.509], [3.584, 1.677, 6.147], [2.217, 5.701, 12.412], [7.146, 3.866, 5.732], [3.397, 4.754, 10.28], [2.419, 8.069, 9.044], [8.658, 9.958, 9.762], [5.425, 5.969, 14.02], [5.812, 2.971, 5.502], [9.894, 9.11, 17.681], [0.817, 6.614, 23.883], [7.821, 6.613, 23.876], [4.32, 10.495, 22.406], [6.07, 2.659, 23.506], [7.82, 10.496, 22.407], [6.07, 4.13, 22.113], [9.572, 6.658, 21.92], [9.569, 2.659, 23.513], [4.454, 7.46, 18.976], [6.706, 8.894, 14.117], [2.836, 9.858, 18.266], [4.748, 9.17, 17.517], [6.071, 6.657, 21.92], [9.571, 4.13, 22.122], [6.052, 4.237, 19.891], [4.308, 0.253, 20.307], [9.265, 1.002, 18.524], [1.366, 8.627, 17.29], [7.82, 5.244, 22.403], [7.816, 3.807, 23.933], [1.036, 2.395, 19.541], [0.82, 5.246, 22.409], [6.173, 0.754, 19.696], [8.456, 2.374, 15.78], [3.291, 7.909, 16.682], [4.539, 6.106, 16.788], [2.422, 0.83, 19.632], [7.371, 2.606, 19.722], [9.664, 4.058, 18.433], [2.567, 1.41, 21.923], [2.569, 9.383, 22.122], [9.534, 9.635, 19.563], [1.201, 7.74, 19.22], [0.797, 10.344, 20.285], [0.818, 10.497, 22.409], [6.072, 1.407, 21.923], [9.473, 2.527, 19.721], [2.566, 6.661, 21.925], [7.613, 5.424, 20.232], [4.32, 5.245, 22.404], [5.972, 5.221, 18.157], [4.322, 6.612, 23.879], [5.965, 7.514, 16.974], [9.569, 9.381, 22.117], [4.321, 3.804, 23.931], [6.377, 9.345, 18.772], [6.071, 9.379, 22.116], [6.878, 7.164, 18.826], [7.904, 0.018, 20.396], [8.326, 9.022, 15.243], [0.819, 1.364, 23.884], [0.114, 0.998, 14.524], [9.997, 6.343, 18.882], [2.57, 2.658, 23.509], [5.191, 9.478, 15.451], [7.818, 9.055, 23.934], [0.817, 9.056, 23.934], [2.985, 2.044, 17.915], [2.979, 5.348, 17.935], [2.799, 6.474, 19.695], [2.569, 7.909, 23.51], [4.32, 9.054, 23.933], [0.82, 3.807, 23.936], [8.684, 7.823, 19.667], [7.82, 1.364, 23.882], [4.281, 5.122, 20.373], [4.319, 1.362, 23.878], [2.57, 4.131, 22.12], [9.569, 1.41, 21.926], [6.07, 7.907, 23.506], [9.569, 7.908, 23.506], [1.118, 8.448, 15.283], [9.181, 0.333, 16.291], [9.881, 3.214, 14.321], [0.938, 0.409, 16.748], [9.772, 7.121, 15.173], [4.12, 6.67, 14.716], [0.423, 6.558, 17.125], [5.88, 5.089, 15.319], [2.636, 0.558, 14.894], [1.323, 2.716, 15.755], [3.233, 8.788, 14.528], [6.659, 6.986, 13.748], [1.403, 3.812, 17.885], [0.99, 5.297, 19.999], [4.904, 3.204, 16.707], [9.179, 5.005, 15.255], [5.249, 0.847, 17.676], [4.929, 2.603, 19.217], [8.287, 6.341, 17.644], [4.509, 2.234, 17.744], [7.676, 4.345, 16.593], [1.365, 1.158, 15.451]]}, "structure_after_r2SCAN": {"cell_angstrom": [10.5, 10.5, 29.0], "elements": "Si Si Si Si O Si O O O O O O O O Si O Si O O O O Si Si O Si O Si Si O Si O Si O O Si O O Si Si O Si O O O Si O Si O O O O O O O O Si O O O Si O O O O O O Si O O O Si O O O O Hf Hf Hf O O Hf O Hf O Hf O O Hf O O Hf Hf O O Hf Hf O O Hf Hf O O O O Hf O O Hf O Hf O O Hf O O O O O O O Hf O O O O Hf Hf O O O O O Hf Hf O O O O O O O O Hf Hf O Tb Tb O Tb O O O O O Tb O Tb O O O O O O P Tb P", "tags": "1011010101001010100110011001000000101001000111001101111100101101010111101222222221111221111221211111112211122121212122121112112122111222121222221111111111111111111111", "positions_angstrom": [[4.968, 10.033, 11.445], [0.029, 0.477, 6.055], [3.72, 2.052, 11.451], [1.346, 1.205, 9.701], [0.359, 4.674, 5.416], [9.246, 2.543, 10.804], [9.82, 3.483, 7.438], [8.341, 1.365, 11.444], [0.684, 6.24, 7.625], [6.267, 10.356, 10.535], [0.181, 1.954, 5.403], [3.672, 9.9, 7.707], [10.287, 7.829, 9.521], [10.15, 7.222, 5.427], [4.508, 3.971, 9.337], [7.643, 7.976, 5.504], [10.286, 6.251, 9.002], [6.54, 6.491, 7.303], [8.519, 3.264, 5.135], [3.788, 9.753, 10.337], [1.411, 7.994, 11.518], [5.299, 6.483, 8.314], [2.772, 0.63, 7.106], [3.213, 3.265, 12.382], [7.796, 10.391, 11.07], [7.267, 3.893, 7.357], [9.726, 9.904, 8.576], [3.45, 4.77, 11.796], [4.418, 3.445, 7.806], [9.18, 8.419, 5.931], [9.658, 9.838, 5.255], [4.358, 3.107, 6.236], [4.987, 6.878, 5.224], [2.139, 1.494, 8.334], [0.868, 6.381, 11.847], [1.559, 10.446, 6.263], [5.023, 8.846, 12.492], [0.732, 6.16, 5.995], [6.57, 6.749, 5.714], [5.098, 7.945, 8.974], [3.713, 6.039, 5.887], [9.44, 8.628, 7.55], [3.912, 6.239, 7.491], [4.687, 2.621, 10.238], [3.806, 8.908, 8.976], [4.989, 5.108, 12.193], [8.556, 4.02, 8.312], [9.779, 0.637, 7.499], [4.558, 0.918, 12.189], [10.273, 6.407, 12.939], [2.232, 6.563, 5.494], [10.448, 1.894, 9.871], [5.569, 5.221, 9.296], [7.848, 9.49, 12.371], [8.31, 3.243, 9.673], [1.202, 8.434, 10.007], [7.074, 5.351, 5.064], [8.817, 5.601, 8.635], [9.864, 3.426, 11.929], [9.993, 3.36, 5.826], [0.524, 5.685, 10.346], [2.316, 1.377, 10.928], [3.708, 4.437, 5.539], [0.772, 10.04, 9.489], [3.584, 1.677, 6.147], [2.308, 5.756, 12.335], [7.146, 3.866, 5.732], [3.274, 4.681, 10.153], [2.418, 8.06, 9.038], [8.651, 9.985, 9.723], [5.67, 5.674, 13.584], [5.812, 2.971, 5.502], [10.188, 8.639, 17.192], [1.242, 6.185, 23.329], [8.245, 6.184, 23.322], [4.745, 10.066, 21.851], [6.494, 2.23, 22.952], [8.244, 10.067, 21.853], [6.494, 3.701, 21.559], [9.997, 6.229, 21.366], [9.994, 2.23, 22.958], [4.778, 7.11, 18.494], [6.838, 8.58, 13.876], [3.121, 9.525, 17.781], [5.007, 8.841, 17.118], [6.496, 6.228, 21.366], [9.995, 3.701, 21.567], [6.453, 3.866, 19.361], [4.701, -0.181, 19.753], [9.677, 0.566, 18.038], [1.681, 8.208, 16.935], [8.245, 4.815, 21.848], [8.24, 3.378, 23.379], [1.4, 2.052, 19.0], [1.245, 4.817, 21.854], [6.568, 0.376, 19.189], [8.687, 1.969, 15.39], [3.556, 7.528, 16.285], [4.841, 5.788, 16.335], [2.804, 0.536, 19.121], [7.725, 2.212, 19.071], [9.974, 3.678, 18.025], [2.991, 0.981, 21.369], [2.993, 8.954, 21.568], [9.939, 9.198, 19.083], [1.461, 7.373, 18.863], [1.206, 10.004, 19.745], [1.242, 10.068, 21.854], [6.496, 0.978, 21.368], [9.853, 2.079, 19.241], [2.991, 6.232, 21.37], [8.113, 4.955, 19.686], [4.744, 4.816, 21.85], [6.311, 4.937, 17.699], [4.746, 6.182, 23.324], [6.258, 7.208, 16.448], [9.993, 8.952, 21.562], [4.745, 3.375, 23.377], [6.74, 8.978, 18.25], [6.495, 8.95, 21.562], [7.2, 6.874, 18.288], [8.31, -0.369, 19.855], [8.451, 8.649, 14.976], [1.244, 0.935, 23.329], [0.343, 0.614, 14.09], [10.224, 5.85, 18.595], [2.994, 2.229, 22.954], [5.311, 9.183, 15.099], [8.243, 8.626, 23.379], [1.241, 8.627, 23.38], [3.376, 1.736, 17.34], [3.344, 4.961, 17.465], [3.14, 6.076, 19.219], [2.993, 7.48, 22.956], [4.745, 8.624, 23.378], [1.244, 3.378, 23.382], [8.966, 7.448, 19.226], [8.244, 0.935, 23.328], [4.677, 4.754, 19.834], [4.744, 0.933, 23.323], [2.994, 3.702, 21.565], [9.994, 0.981, 21.372], [6.495, 7.478, 22.952], [9.993, 7.479, 22.952], [1.318, 8.013, 14.972], [9.458, -0.068, 15.847], [10.138, 2.859, 14.0], [1.235, 0.052, 16.301], [9.869, 6.756, 15.143], [4.381, 6.356, 14.315], [0.768, 5.99, 16.866], [6.16, 4.764, 14.835], [2.841, 0.182, 14.364], [1.603, 2.342, 15.269], [3.358, 8.409, 14.133], [6.838, 6.727, 13.252], [1.674, 3.54, 17.338], [1.38, 4.881, 19.566], [5.464, 2.838, 16.307], [9.441, 4.598, 14.952], [5.611, 0.489, 17.217], [5.232, 2.231, 18.795], [8.618, 6.033, 17.143], [4.902, 1.887, 17.288], [7.873, 3.885, 16.188], [1.611, 0.78, 14.993]]}, "notes_on_the_results": {"known_limit": "Where our DFT code holds a lanthanide's 4f shell in the core, it uses pslibrary's PAW files with an added f projector. That projector was set by agreement with VASP, so a repeat in VASP isn't wholly independent. "}, "run_times": ["melt and quench of 2 cells with the learned potential PET-MAD, 64 runs (166 atoms): 2,420 to 5,360 s each on 4 vCPUs (AMD EPYC, Intel Xeon).", "r²SCAN relaxation in our DFT code, 128 runs (166 atoms): 146 to 1,028 s each on 16 vCPUs (AMD EPYC, Intel Xeon).", "HSE06 single point in our DFT code, 4 runs (166 atoms): 544 to 955 s each on 16 vCPUs (AMD EPYC, Intel Xeon)."]}